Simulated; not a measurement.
{"formula": "ScInSn2", "space_group": "P4/mmm", "property": "orbital make-up of the electronic states", "method": {"name": "r²SCAN, with Löwdin's projections of the states", "program": "our DFT code", "known_error": "In our tests on 61 crystals, our DFT code and VASP agreed within 0.05 eV on a centre and 1 point on a share nine times in ten, but another choice of orbitals often changes a share by 10 to 60% of itself, and typically moves a centre by 0.1 eV, or by 0.3 for an early metal's d and 0.7 for a metal's p."}, "notes": ["Our DFT code projects the states on free atoms' orbitals, made orthogonal by Löwdin's method, and our own script averages over energy, so counts and shares are approximate.", "A shell's centre is the mean energy of the middle 80% of its filled states, over all its element's atoms, and its marks are the means around their 10% and 90% points. Its count includes its share of the bonds, so a formally empty shell has one too.", "Energies are from the Fermi level, and states are counted down to −17 eV. A shell may have gaps between its marks, so its centre is a mean and needn't be a level. Weight in a distant band can pull a mark far out, and the centre too.", "Densities of states are of both spins, and are converged to about 5%, except beside narrow peaks and in dips. Those at the Fermi level are averaged over about 0.1 eV, so beside a steep edge they take in its tail.", "The rest of the states lies in shells that aren't named, such as most elements' outer s, or in no orbital, as between the atoms. Most metals' empty p shells aren't projected on, so their neighbours' counts and shares take in part of that weight.", "The d shell of Sc is wide enough to take in part of the neighbours' states, so its weight in the filled states and at the Fermi level can be too high.", "These states are calculated without spin–orbit coupling, which would split In 5p and Sn 5p.", "The remaining notes are on the crystal's structure and ground state.", "r²SCAN puts grey tin, the reference for Sn, about 0.1 eV per atom too far below white tin, the metal (against the real difference in Mehl et al., arXiv:2010.07168). So a metal's formation energy can be about 0.1 eV too high for each Sn atom, as our fit to measured intermetallics also finds, with a wide scatter. That changes its energy above the hull only where elemental Sn is a competing phase."], "structure": {"cell": {"a": 3.996, "c": 6.15}, "sites": [["Sc", "1a", 0, 0, 0], ["In", "1b", 0, 0, 0.5], ["Sn", "2h", 0.5, 0.5, 0.2364]], "relaxed_in": "r²SCAN", "starting_structure": "a calculated one from the Alexandria database"}, "values": {"filled_shells": {"Sc 3d": {"electrons_per_atom": 1.9, "centre_eV": -1.49, "lower_mark_eV": -5.5, "upper_mark_eV": -0.2}, "In 5s": {"electrons_per_atom": 1.4, "centre_eV": -4.78, "lower_mark_eV": -8.6, "upper_mark_eV": -1.2}, "In 5p": {"electrons_per_atom": 1.8, "centre_eV": -3.9, "lower_mark_eV": -9.0, "upper_mark_eV": -0.7}, "Sn 5s": {"electrons_per_atom": 1.5, "centre_eV": -7.03, "lower_mark_eV": -9.6, "upper_mark_eV": -2.3}, "Sn 5p": {"electrons_per_atom": 2.7, "centre_eV": -2.81, "lower_mark_eV": -7.1, "upper_mark_eV": -0.6}}, "states_at_the_fermi_level_per_eV_per_atom": 0.53, "mean_states_per_eV_per_atom_in_ranges_from_the_fermi_level": {"−1.5 to 0 eV": 0.61, "−0.3 to 0 eV": 0.56, "0 to 0.3 eV": 0.56, "0 to 1.5 eV": 0.55}, "shares_at_the_fermi_level_percent": {"Sc 3d": 43, "Sn 5p": 30, "In 5p": 12, "Sn 5s": 7, "In 5s": 4, "the rest": 4}, "states_at_the_fermi_level_per_eV_per_atom_of_its_element": {"Sc 3d": 0.91, "In 5s": 0.081, "In 5p": 0.26, "Sn 5s": 0.075, "Sn 5p": 0.32}}, "ground_state": {"method": "r²SCAN", "program": "our DFT code", "energy_above_hull_meV_per_atom": 110, "magnetic_order": "none"}, "notes_on_the_results": {"notes": ["Within 1.5 eV of the Fermi level the density of states, per eV and atom and averaged over about 0.1 eV, is highest (0.75) at the upper end of that range. Within 1.5 eV of the Fermi level it is lowest (0.38) at +1.05 eV."]}, "run_times": {"this_property": ["Our DFT code, r²SCAN single point with density of states (4 atoms, 486 k-points, 3,179-point k-mesh for the density of states): 26 s on 4 vCPUs (Intel Xeon)."]}}